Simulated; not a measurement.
{"formula": "Mo2Co3Rh3", "space_group": "P-6m2", "property": "magnetocrystalline anisotropy and orbital moments", "method": {"name": "r²SCAN with spin–orbit coupling, in the projected form, by second variation, summed by tetrahedra, without the spins' canting", "program": "dft", "known_error": "On 20 ferromagnetic metals in our tests, given their measured structures and orders, it had the measured easy direction for 16 and the anisotropy constant within a factor of two for 10, but another order can reverse its sign. r²SCAN has no unique form for spins that can tilt. On 60 random magnets with small cells, in the DFT code but with smearing, older PAW data and coarser k-meshes, the spin–orbit part in its multicollinear form, which we trust less, differed from the projected form's by a median of 21%, and had the other sign for 6."}, "notes": ["The anisotropy is for 0 K, and includes the dipolar energy. We haven't tested the orbital moments against measurements.", "An element's sites are numbered as they come in the structure.", "The remaining notes are on the crystal's structure and ground state.", "r²SCAN puts the magnetic metals Cr, Fe and Co too low in energy beside many of their compounds, so one that has been made can seem unstable, most of all where that element is among its competing phases.", "r²SCAN can give a metal moments that are too large, or that the real one lacks, and can choose the wrong order."], "caution": "The crystal's structure or ground state is in some doubt; see the notes after the results.", "values": {"anisotropy_constant_MJ_per_m3": 0.8, "anisotropy_energy_meV_per_magnetic_atom": 0.17, "easy_axis": "c", "hard_axis": "[120]", "direction_is_clear_of_the_k_point_error": true, "orbital_moments_μB": {"spins along c": {"Mo1": -0.006, "Mo2": 0.0, "Co": 0.081, "Rh": 0.007}, "spins along a": {"Mo1": 0.005, "Mo2": 0.004, "Co": 0.064, "Rh": 0.006}}}, "structure": {"cell": {"a": 5.322, "c": 4.249}, "sites": [["Mo", "1a", 0, 0, 0], ["Mo", "1d", "1/3", "2/3", 0.5], ["Co", "3j", 0.4985, 0.5015, 0], ["Rh", "3k", 0.8307, 0.1693, 0.5]], "relaxed_in": "r²SCAN", "starting_structure": "a calculated one from the Open Quantum Materials Database"}, "ground_state": {"method": "r²SCAN", "program": "dft", "energy_above_hull_meV_per_atom": 89, "magnetic_order": "antiferromagnetic", "kind_of_order_is_decided_in_this_method": false}, "notes_on_the_results": {"notes": ["In the calculated order, spins are opposed in 2/3 of the Co–Co pairs at 2.64 Å and in none at 2.69 Å. The real crystal's pattern can be another.", "Spin–orbit coupling is added to the collinear state by second variation. In r²SCAN the spin moments within atomic spheres are Mo1 ±0.04; Mo2 ±0.09; Co ±1.71 and ±1.50; Rh ±0.17 and ±0.13 μB.", "The easiest direction is c. Spins along a cost 0.174 meV per magnetic atom more, and along [120], the hardest, 0.181. The barrier between the first two is K = 0.80 MJ/m³, to within about 0.03 from the k-points and how they are summed. The order has less symmetry than the crystal, and this is for the domain whose spins are reversed by the shortest step along [110] and kept by that along a.", "In meV per magnetic atom, the energy along a less that along c is made of +0.191 from spin–orbit coupling in second variation with smearing, −0.010 from removing the smearing and −0.007 from the dipolar fields between the atoms (without a sample's shape). Half the change in each element's spin–orbit energy is Mo −0.023, Co +0.111, Rh +0.105. That splits what two elements cause together equally between them, and would add up to the first part if second order were exact.", "Orbital moments are means over a site's atoms, projected on orthogonalised (Löwdin) atomic orbitals, in second variation, and positive where parallel to the atom's spin.", "The dipolar part is summed over the spin density of the run without spin–orbit coupling. It leaves out each atom's field on itself, taking an atom to be all the points that lie nearest to it.", "In its projected form, r²SCAN sees the spin density only along the direction that is being tested, so a tilt of the spins away from that direction has no exchange field. Symmetry lets the spins cant when they lie along some of these directions. The projected form leaves out the energy of that canting, which can exceed the whole anisotropy, and reverse its sign.", "The finest k-mesh has 1,728 points. The directions' energies are summed on it by tetrahedra, which have no smearing but converge more slowly with the k-mesh. The density, the spin and orbital moments and the elements' shares have a Gaussian smearing of 0.1 eV. The PAW data and the cutoff, of 561 eV, are the defaults of the DFT code.", "The remaining notes are on the crystal's structure and ground state.", "In its magnetic order, a distortion shifts atoms by up to 0.03 Å, which is averaged out in the structure that is given."]}, "run_times": {"this_property": ["r²SCAN single point (16 atoms, 216 k-points, spin-polarised): 48 s on 8 vCPUs (Intel Xeon).", "NumPy and SciPy, dipolar sum over the spin density: 5 s on 8 vCPUs (Intel Xeon).", "r²SCAN single point with force-theorem magnetic anisotropy, continued from the converged state (16 atoms, 216 k-points, 1,728-point k-mesh for the non-self-consistent bands, spin-polarised): 14 min on 8 vCPUs (Intel Xeon).", "Together these used 1.9 vCPU-hours."]}}